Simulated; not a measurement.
{"material": "amorphous SiO₂/largely crystalline HfO₂ with an oxide layer of 50% Ce and 50% Y", "family": "dipole layers between amorphous silica and largely crystalline hafnia", "design": {"dopant": "Y", "codopant": "Ce", "share": 50}, "added_cations_1e14_per_cm2": {"Ce": 3.63, "Y": 3.63}, "method": "Learned potentials made this structure. NEP89 quenched the two films, and PET-MAD relaxed them, and then, with every mass set to 25 u, melted the middle of the stack at 5000 K, held it at 3200 K for 4.5 ps, cooled it to 1400 K in 9 ps and then to 100 K, and relaxed it. r²SCAN at 500 eV (PAW, Γ point, dipole correction) then relaxed it for up to 12 steps, towards 0.12 eV/Å. Atoms tagged 0 stayed where the potentials put them, and those tagged 2 moved as one body. The undoped stacks' and crystalline oxides' values were calculated beforehand in the DFT code, with the same PAW files. A threshold shift is the vacuum step of a blank, which is the same stack with a layer of HfO₂, less this stack's.", "check_against_measurements": "This method missed its check: for six elements, differences between mean shifts were 0.32 V off, where 0.25 was allowed and predicting no change gives 0.44. That supports a large change's direction, and not its size. The other quantities are unchecked. No measured shift was compared for Ce. Measured with Y alone, in other stacks: −0.14 V for 0.1 nm of its oxide, and −0.22 V for 0.7 nm (Zheng et al., IEEE Transactions on Electron Devices, 2022).", "limits": "There is no silicon channel, gate metal or fixed charge, and the layer was put at the interface by hand. The potentials have no explicit long-range electrostatics. PET-MAD's energies favour large dipoles more than r²SCAN's do, so it probably exaggerates differences between layers. The slab's free faces can set its gap. The melt's height is fixed by an assumed volume for each oxide, which the added thickness mostly repeats.", "note": "This is one small glass. Its step scatters from glass to glass by 0.6 to 1.2 V, depending on the layer, so only the mean of many is a prediction. A state's shares are as the DFT code divides it among the atoms, and another division would give other shares.", "zero_of_the_shifts": "The blank only adds HfO₂ to HfO₂, which should shift nothing, yet its vacuum step lies 0.26 ± 0.05 V from that of the stack with no layer, for an unknown cause. So the zero of these shifts is unsure by about that much, and those from the blank were mostly more negative than the measured ones.", "threshold_shift_of_all_cells_V": {"mean": -0.413, "standard_error": 0.062, "cells": 125, "mean_from_the_stack_with_no_layer": -0.145}, "r2SCAN": {"vacuum_step_hafnia_less_silica_eV": -1.54, "slab_gap_eV": 1.727, "highest_filled_state_shares": {"O": 0.94, "Si": 0.01, "Hf": 0.03, "Y": 0.02, "Ce": 0.01}, "lowest_empty_state_shares": {"O": 0.04, "Si": 0.0, "Hf": 0.0, "Y": 0.0, "Ce": 0.96}, "threshold_shift_V": 0.485, "largest_force_left_eV_per_angstrom": 0.062, "dopants": {"Ce": {"effective_coordination_number": 4.67, "oxygen_bond_angstrom": 2.191, "share_of_its_oxygens_on_Si": 0.53, "share_of_its_oxygens_on_Hf": 0.42}, "Y": {"effective_coordination_number": 5.58, "oxygen_bond_angstrom": 2.296, "share_of_its_oxygens_on_Si": 0.58, "share_of_its_oxygens_on_Hf": 0.47}}, "Si_O_Si_bridges": 37, "oxygens_on_one_Si": 22, "O_O_bonds": 0}, "structure_from_the_learned_potentials": {"cell_angstrom": [10.5, 10.5, 29.0], "elements": "O Si O O O Si Si Si Si O O Si O O Si O O Si O O O Si O O O O O Si Si Si O O O O O Si O Si O Si O O O Si Si O O O Si Si O O Si O Si O O O O O O Si O O Si O O O O O O Si Hf O O Hf O Hf O Hf O O Hf O Hf O O O O O Hf Hf Hf O O Hf O O O Hf O Hf O Hf O O O O Hf Hf Hf Hf O Hf O O O Hf O O O O O Hf O Hf O O O O Hf O O O O Hf O O O O O Hf O O O Y Y O Ce O O O O Y O O O O O Ce O Ce O Y O Ce", "tags": "0001011010000111101011011110001101000101110000011001111010000110010101112222112111222211111122212211222211112211122221122121221111122111212222111111111111111111111111", "positions_angstrom": [[9.705, 2.914, 5.108], [5.353, 4.503, 6.519], [2.316, 9.972, 5.633], [7.189, 4.016, 11.117], [0.91, 6.389, 7.449], [9.061, 7.885, 14.728], [4.301, 2.426, 16.942], [0.956, 6.766, 5.849], [3.306, 8.836, 14.931], [6.154, 0.969, 7.714], [7.594, 1.298, 5.546], [10.492, 2.656, 8.258], [0.578, 3.699, 7.163], [8.737, 6.259, 10.178], [7.31, 5.327, 15.314], [1.391, 6.939, 9.941], [2.23, 10.24, 10.125], [9.18, 1.547, 5.885], [7.627, 8.87, 9.816], [6.654, 5.392, 6.14], [10.32, 4.387, 12.034], [3.167, 4.236, 12.105], [1.204, 1.643, 8.636], [2.26, 5.563, 12.193], [2.957, 2.442, 16.145], [5.414, 10.359, 10.024], [8.427, 6.49, 15.301], [7.882, 5.614, 7.145], [3.874, 9.891, 6.169], [2.011, 6.292, 8.634], [6.322, 5.534, 16.618], [6.415, 6.354, 9.827], [5.508, 2.968, 6.002], [4.826, 8.165, 15.025], [10.183, 0.298, 5.535], [0.75, 9.684, 6.098], [4.953, 0.424, 5.467], [7.663, 7.328, 9.4], [9.308, 1.839, 7.483], [3.988, 3.818, 9.173], [10.126, 0.104, 9.919], [4.889, 1.6, 12.455], [0.666, 5.363, 5.026], [6.073, 1.426, 6.149], [3.725, 6.947, 6.332], [9.153, 5.271, 6.3], [5.13, 4.514, 8.14], [2.565, 4.657, 8.896], [0.503, 3.01, 12.561], [10.303, 4.247, 5.842], [4.221, 5.457, 5.874], [9.698, 2.806, 9.692], [1.035, 0.083, 9.087], [7.849, 0.908, 10.694], [7.464, 5.04, 9.96], [3.804, 10.355, 7.734], [10.132, 1.746, 11.977], [2.442, 7.147, 5.396], [4.506, 8.368, 6.094], [0.769, 9.697, 7.732], [0.193, 8.203, 5.632], [6.93, 10.057, 10.704], [0.65, 2.92, 14.115], [7.91, 7.113, 7.796], [4.909, 0.551, 8.683], [6.261, 5.437, 14.08], [7.689, 4.542, 8.366], [4.199, 2.108, 9.107], [3.37, 6.848, 7.928], [4.105, 4.224, 13.419], [2.908, 9.739, 16.216], [9.406, 1.414, 10.565], [0.986, 6.54, 23.535], [0.977, 2.538, 21.967], [0.985, 5.063, 22.151], [4.484, 1.286, 23.548], [6.149, 1.146, 19.928], [2.757, 10.102, 18.19], [2.735, 5.389, 23.967], [0.974, 2.116, 19.819], [7.819, 8.983, 18.209], [7.102, 1.495, 14.115], [6.233, 3.949, 22.441], [6.236, 0.138, 23.974], [0.982, 1.283, 23.547], [7.982, 10.316, 22.153], [4.533, 8.956, 18.334], [9.697, 3.672, 20.269], [2.764, 1.091, 19.884], [7.765, 1.106, 18.046], [6.397, 5.112, 18.647], [4.42, 2.259, 19.902], [7.984, 6.539, 23.538], [4.48, 7.787, 21.96], [0.984, 10.318, 22.146], [9.743, 4.714, 18.408], [2.732, 2.58, 23.922], [7.979, 2.539, 21.962], [2.733, 9.001, 20.232], [7.536, 1.985, 16.01], [6.236, 7.829, 23.915], [7.983, 1.288, 23.546], [4.485, 10.314, 22.159], [2.734, 3.948, 22.446], [1.075, 3.518, 18.4], [9.768, 8.605, 20.238], [1.111, 0.897, 17.962], [2.793, 3.664, 20.347], [6.233, 9.201, 22.443], [9.733, 9.204, 22.432], [6.195, 10.243, 18.344], [2.732, 5.01, 18.676], [2.11, 2.905, 11.959], [4.484, 6.534, 23.542], [2.727, 7.832, 23.913], [9.726, 2.584, 23.924], [7.979, 7.789, 21.953], [1.136, 7.743, 19.86], [2.746, 6.475, 20.113], [9.735, 5.394, 23.965], [4.483, 5.063, 22.152], [4.298, 3.513, 18.238], [9.734, 7.834, 23.903], [4.518, 7.581, 19.846], [4.48, 2.535, 21.962], [2.732, 9.2, 22.438], [0.726, 6.143, 18.665], [5.644, 2.762, 16.173], [10.316, 4.789, 16.535], [6.232, 9.017, 20.288], [7.891, 7.809, 19.838], [9.735, 0.14, 23.963], [6.234, 5.388, 23.966], [1.222, 8.697, 18.077], [6.296, 6.522, 20.116], [7.959, 2.263, 19.769], [2.729, 0.137, 23.966], [8.322, 6.142, 18.744], [7.983, 5.066, 22.15], [0.986, 7.788, 21.949], [6.231, 2.58, 23.917], [9.732, 3.951, 22.446], [6.211, 3.708, 20.23], [10.049, 7.43, 13.497], [4.546, 6.018, 18.52], [4.287, 5.93, 15.132], [0.923, 6.776, 16.351], [2.688, 5.461, 16.7], [9.709, 10.242, 17.659], [9.524, 1.324, 16.204], [7.908, 3.823, 15.16], [4.175, 4.085, 10.791], [3.426, 9.808, 13.598], [0.835, 2.736, 16.169], [9.959, 8.47, 15.975], [7.948, 3.618, 18.196], [6.478, 9.549, 12.125], [9.7, 1.117, 19.771], [6.396, 0.082, 16.273], [6.134, 9.99, 14.207], [7.929, 8.937, 14.353], [0.33, 6.377, 11.757], [2.429, 7.457, 14.854], [6.263, 3.399, 13.05], [4.441, 1.072, 17.931], [3.37, 0.632, 11.789]]}, "structure_after_r2SCAN": {"cell_angstrom": [10.5, 10.5, 29.0], "elements": "O Si O O O Si Si Si Si O O Si O O Si O O Si O O O Si O O O O O Si Si Si O O O O O Si O Si O Si O O O Si Si O O O Si Si O O Si O Si O O O O O O Si O O Si O O O O O O Si Hf O O Hf O Hf O Hf O O Hf O Hf O O O O O Hf Hf Hf O O Hf O O O Hf O Hf O Hf O O O O Hf Hf Hf Hf O Hf O O O Hf O O O O O Hf O Hf O O O O Hf O O O O Hf O O O O O Hf O O O Y Y O Ce O O O O Y O O O O O Ce O Ce O Y O Ce", "tags": "0001011010000111101011011110001101000101110000011001111010000110010101112222112111222211111122212211222211112211122221122121221111122111212222111111111111111111111111", "positions_angstrom": [[9.705, 2.914, 5.108], [5.353, 4.503, 6.519], [2.316, 9.972, 5.633], [7.287, 4.009, 11.108], [0.91, 6.389, 7.449], [9.242, 7.944, 14.668], [4.572, 2.479, 16.646], [0.956, 6.766, 5.849], [3.522, 8.91, 14.714], [6.154, 0.969, 7.714], [7.594, 1.298, 5.546], [10.492, 2.656, 8.258], [0.578, 3.699, 7.163], [8.791, 6.28, 10.166], [7.453, 5.39, 15.089], [1.416, 6.983, 9.929], [2.285, 10.26, 10.095], [9.18, 1.547, 5.885], [7.68, 8.904, 9.696], [6.654, 5.392, 6.14], [10.416, 4.376, 11.828], [3.261, 4.262, 12.051], [1.204, 1.643, 8.636], [2.332, 5.572, 12.144], [3.2, 2.458, 15.902], [5.45, 10.371, 10.011], [8.496, 6.606, 15.22], [7.882, 5.614, 7.145], [3.874, 9.891, 6.169], [2.011, 6.292, 8.634], [6.432, 5.526, 16.366], [6.465, 6.365, 9.854], [5.508, 2.968, 6.002], [5.051, 8.293, 14.789], [10.183, 0.298, 5.535], [0.75, 9.684, 6.098], [4.953, 0.424, 5.467], [7.701, 7.336, 9.392], [9.308, 1.839, 7.483], [3.996, 3.822, 9.154], [10.16, 0.078, 9.922], [5.079, 1.513, 12.467], [0.666, 5.363, 5.026], [6.073, 1.426, 6.149], [3.725, 6.947, 6.332], [9.153, 5.271, 6.3], [5.13, 4.514, 8.14], [2.559, 4.662, 8.914], [0.606, 3.034, 12.418], [10.303, 4.247, 5.842], [4.221, 5.457, 5.874], [9.697, 2.788, 9.685], [1.06, 0.083, 9.079], [7.891, 0.889, 10.713], [7.515, 5.05, 9.962], [3.804, 10.355, 7.734], [10.248, 1.726, 11.935], [2.442, 7.147, 5.396], [4.506, 8.368, 6.094], [0.769, 9.697, 7.732], [0.193, 8.203, 5.632], [6.977, 10.035, 10.64], [0.79, 3.054, 13.965], [7.91, 7.113, 7.796], [4.909, 0.551, 8.683], [6.434, 5.524, 13.838], [7.689, 4.542, 8.366], [4.194, 2.1, 9.122], [3.37, 6.848, 7.928], [4.208, 4.236, 13.349], [3.153, 9.859, 15.965], [9.447, 1.395, 10.56], [1.243, 6.59, 23.252], [1.234, 2.588, 21.684], [1.242, 5.114, 21.868], [4.74, 1.336, 23.264], [6.412, 1.206, 19.69], [3.017, 10.179, 17.953], [2.992, 5.44, 23.684], [1.25, 2.18, 19.555], [8.06, 9.027, 17.967], [7.458, 1.529, 13.911], [6.49, 4.0, 22.158], [6.492, 0.188, 23.69], [1.239, 1.333, 23.264], [8.238, 10.367, 21.87], [4.786, 9.034, 18.072], [9.927, 3.738, 19.987], [3.047, 1.158, 19.624], [8.053, 1.147, 17.834], [6.602, 5.158, 18.386], [4.698, 2.33, 19.616], [8.241, 6.589, 23.254], [4.737, 7.837, 21.676], [1.24, 10.368, 21.862], [9.964, 4.778, 18.129], [2.989, 2.63, 23.638], [8.236, 2.59, 21.678], [2.989, 9.057, 19.964], [7.845, 2.047, 15.801], [6.493, 7.879, 23.632], [8.24, 1.338, 23.262], [4.742, 10.364, 21.875], [2.99, 3.998, 22.162], [1.314, 3.604, 18.154], [10.008, 8.66, 19.941], [1.371, 0.985, 17.738], [3.069, 3.727, 20.048], [6.49, 9.251, 22.16], [9.99, 9.254, 22.148], [6.457, 10.297, 18.115], [2.96, 5.076, 18.392], [2.218, 2.924, 11.839], [4.741, 6.584, 23.259], [2.984, 7.882, 23.629], [9.983, 2.634, 23.64], [8.236, 7.839, 21.669], [1.375, 7.808, 19.567], [2.966, 6.534, 19.823], [9.992, 5.445, 23.682], [4.74, 5.113, 21.869], [4.608, 3.591, 17.924], [9.991, 7.885, 23.619], [4.745, 7.645, 19.568], [4.737, 2.586, 21.679], [2.989, 9.25, 22.154], [0.925, 6.225, 18.364], [5.865, 2.749, 15.77], [10.506, 4.803, 16.261], [6.482, 9.065, 20.015], [8.128, 7.838, 19.564], [9.992, 0.19, 23.68], [6.491, 5.438, 23.682], [1.481, 8.817, 17.836], [6.511, 6.574, 19.845], [8.224, 2.328, 19.512], [2.986, 0.188, 23.683], [8.528, 6.175, 18.474], [8.24, 5.117, 21.867], [1.243, 7.839, 21.666], [6.488, 2.631, 23.633], [9.989, 4.002, 22.163], [6.46, 3.766, 19.959], [10.407, 7.298, 13.686], [4.761, 6.098, 18.241], [4.478, 6.01, 14.902], [1.092, 6.758, 15.981], [2.867, 5.471, 16.418], [9.968, 10.279, 17.48], [9.795, 1.363, 15.995], [8.085, 3.906, 14.913], [4.261, 4.114, 10.747], [3.467, 9.816, 13.342], [1.095, 2.764, 15.983], [10.101, 8.52, 15.941], [8.168, 3.652, 17.892], [6.543, 9.38, 12.001], [9.972, 1.183, 19.538], [6.728, 0.146, 16.071], [6.404, 10.076, 14.016], [8.275, 9.018, 14.044], [0.394, 6.386, 11.729], [2.678, 7.522, 14.66], [6.387, 3.378, 13.025], [4.733, 1.152, 17.666], [3.465, 0.707, 11.706]]}, "run_times": ["melt and quench of 2 cells with the learned potential PET-MAD, 64 runs (166 atoms): 2,122 to 6,489 s each on 4 vCPUs (AMD EPYC, Intel Xeon).", "r²SCAN relaxation, 128 runs (166 atoms): 437 to 18,633 s each on 16 vCPUs (AMD EPYC, Intel Xeon).", "HSE06 single point, 4 runs (166 atoms): 492 to 839 s each on 16 vCPUs (AMD EPYC)."]}